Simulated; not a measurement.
{"formula": "K3PmHo2S6", "space_group": "C2/m", "property": "band gap", "method": {"name": "HSE06, without phonons or spin–orbit coupling", "program": "our DFT code", "known_error": "In our tests on six semiconductors with 4f electrons in the core, HSE06's gap was narrower than the measured one, mostly an edge of absorption, by 0.35 eV on average and by up to 0.6."}, "notes": ["HSE06's band edges were sought on its k-mesh, at points where the ground state's bands lie at or near their edges, and where its own levels pointed to a narrower gap. So a place that symmetry doesn't fix is usually taken from those bands, and is only rough.", "Real 4f levels can lie within the gap, and absorb light below it.", "Coordinates of k are in the reciprocal axes of the conventional cell.", "The remaining notes are on the crystal's structure and ground state.", "Pm and Ho are calculated as trivalent, with their 4f electrons held in the core, so those moments and levels are left out. Their PAW files are pslibrary's, regenerated with an added f projector that was set by agreement with VASP."], "values": {"band_gap_eV": 3.19, "gap_type": "indirect", "valence_top_at": "Γ", "conduction_bottom_at": "zone-boundary point k = (0, 1, 0)", "least_direct_gap_eV": 3.6, "least_direct_gap_at": "near k = (0, 0.89, 0)"}, "structure": {"cell": {"a": 7.004, "b": 12.134, "c": 7.637, "beta": 107.82}, "sites": [["K", "2a", 0, 0, 0], ["K", "4g", 0, 0.3347, 0], ["Pm", "2d", 0, 0.5, 0.5], ["Ho", "4h", 0, 0.1669, 0.5], ["S", "4i", 0.2267, 0, 0.705], ["S", "8j", 0.2393, 0.3292, 0.7053]], "relaxed_in": "r²SCAN+rVV10", "starting_structure": "a calculated one from the Alexandria database"}, "ground_state": {"method": "r²SCAN+rVV10", "program": "our DFT code", "energy_above_hull_meV_per_atom": 3, "band_gap_eV": 2.6, "magnetic_order_without_4f_moments": "none"}, "run_times": {"this_property": ["Our DFT code, HSE06 single point with band energies (12 atoms, 36 k-points, bands at 4 k-points): 4.0 min on 16 vCPUs (Intel Xeon)."]}}